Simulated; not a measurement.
{"conductor": "Ru (hcp)", "grain_boundary": "asymmetric 22° boundary (10 -9 -1 7)/(5 -11 6 7)", "guest": "C", "series": ["One C atom in each repeat of the asymmetric 22° boundary (10 -9 -1 7)/(5 -11 6 7) of Ru (hcp)"], "method_of_the_energies": "Plane-wave PAW DFT in our DFT code, at 0 K, without vibrations or spin–orbit coupling. The periodic cell has 272 atoms, and two boundaries about 16 Å apart, which an inversion makes alike. r²SCAN relaxed its atoms (to 0.015 eV/Å, on a coarser mesh, and without the program's test for saddles) and its third vector. The energies are single points on a mesh of 18 k-points in the whole zone, in a single layer along the normal, with a Gaussian smearing of 0.15 eV extrapolated to none, and with the search for lower electronic states on. Those in PBEsol and RPBE are on r²SCAN's structures, scaled evenly to each method's own bulk volume. The plane waves fade out smoothly around 540 eV in r²SCAN, 510 eV in PBEsol and 510 eV in RPBE. The segregation energy is the cost of moving the guest to the boundary from the perfect crystal, so a negative one favours the boundary. In the perfect crystal the guest has the lowest of 3 forms that r²SCAN relaxed, in holes that a learned potential proposed or in an atom's place. That cell is fixed, and has 144 sites and 66 k-points. Any of the host's atoms that are gained or lost count at the bulk's energy. The clean boundary has the same cutoffs and k-points.", "method_of_the_resistance": "Landauer transmission at zero bias between two semi-infinite perfect crystals, from plane-wave PAW DFT in our DFT code, in r²SCAN, PBEsol and LAK (the meta-GGA of Lebeda, Aschebrock and Kümmel), all on one structure. The junction's potential comes from a slab of 400 atoms, with about 15 Å or more of each crystal, k-points that span 38 Å or more, a Gaussian smearing of 0.1 eV and no search for lower electronic states. Each crystal's potential comes from a bulk run of its own. The plane waves fade out smoothly around 540 eV in r²SCAN, 510 eV in PBEsol and 570 eV in LAK. The conductance per area, G, is averaged over the electrons' energies at 300 K, with the atoms at rest, and is summed over 50 inequivalent k-points in r²SCAN, on a fixed mesh of 12×8. With G₁ and G₂ the perfect crystals' ballistic conductances, the specific resistance is 1/G − (1/G₁ + 1/G₂)/2, a formula that takes the arriving electrons' directions to be randomised. 1 fΩ m² is 10⁻¹⁵ Ω m². The junction is one boundary of the periodic cell, cut midway to the next on each side, and not relaxed again. The program's second, refined self-consistent run was left out.", "structure_found_by": "The clean boundary is the lowest that r²SCAN relaxed after a search on learned potentials. The learned potential PET-MAD relaxed one C atom in each of 159 of the boundary's holes, which gave 101 unlike sites that lie within 4 Å of its plane and beside a disturbed atom. This series takes that potential's three lowest, and others spread evenly over its ranks. This one was number 31 from the lowest, and r²SCAN relaxed it, with no annealing. The guests repeat with the cell.", "tests": "For three lone O and C atoms at such boundaries in Ru and Cu, finer meshes at the boundary changed the segregation energy by at most 0.025 eV (2.5%). A finer sum over k-points, with 15 Å of each crystal in place of 11, changed the added resistance by at most 3% of itself. Thicker grains weren't tested with a guest. Without one, grains about 1.7 times as thick changed the resistance by 7% in MoSi2, by 4% in Cu and by under 2% in seven other conductors. On 15 ordered grain boundaries in 11 conductors, 25 Å of each crystal in the slab changed the resistance by at most 0.5%. As a second code, SIESTA with TBtrans repeated 21 of our smaller general boundaries and faults in PBEsol, on the same structures and by the same formula. Of those, 9 had guests, and all were drawn at random. Our DFT code's whole resistance differed from SIESTA's by a median 0.9%, and by at most 19%.", "lab_check": "We found no usable measurement of what a known amount of an impurity adds to a boundary's resistance. On elemental metals' clean boundaries this method missed its lab check, as in earlier studies, since real polycrystals resisted up to several times as much. These energies haven't been compared with measurements.", "geometry": {"chosen": "At random, from the boundaries with unlike planes on the two sides that fit a small periodic cell, are turned by over 15° and lie over 10° from a symmetric one. It stands for a general boundary, but isn't a draw from a real film's.", "lower grain": {"plane": "(10 -9 -1 7)", "along_x": "[-1 -4 5 -3]"}, "upper grain": {"plane": "(5 -11 6 7)", "along_x": "[-4 -1 5 -3]"}, "disorientation_deg": 22, "that_smallest_equivalent_rotation's_axis_from_the_boundary's_normal_deg": 68, "largest_strain_of_either_grain_in_the_plane_percent": 0.0, "r²SCAN_lattice_constants_A": [2.704, 2.704, 4.262]}, "doubts": ["Some of these results are doubtful; see the notes after them."], "guests_per_nm2": 0.84, "segregation_energy_eV": {"r²SCAN": -1.26, "PBEsol": -1.23, "RPBE": -1.09}, "resistance": {"r²SCAN": {"specific_resistance_fOhm_m2": 0.648, "conductance_per_fOhm_m2": 0.7831, "perfect_crystal's_ballistic_conductance_per_fOhm_m2": {"lower grain": 1.57, "upper grain": 1.61}, "percent_of_channels_reflected": {"lower grain": 50.1, "upper grain": 51.3}, "percent_that_must_reflect_for_want_of_a_channel_at_the_same_wavevector_of_this_cell": {"lower grain": 2.0, "upper grain": 4.0}, "change_in_the_resistance_on_every_other_k_point_percent": -0.1}, "PBEsol": {"specific_resistance_fOhm_m2": 0.652, "conductance_per_fOhm_m2": 0.7782, "perfect_crystal's_ballistic_conductance_per_fOhm_m2": {"lower grain": 1.56, "upper grain": 1.6}, "percent_of_channels_reflected": {"lower grain": 50.2, "upper grain": 51.4}, "percent_that_must_reflect_for_want_of_a_channel_at_the_same_wavevector_of_this_cell": {"lower grain": 2.0, "upper grain": 5.0}, "change_in_the_resistance_on_every_other_k_point_percent": -0.1}, "LAK": {"specific_resistance_fOhm_m2": 0.651, "conductance_per_fOhm_m2": 0.7821, "perfect_crystal's_ballistic_conductance_per_fOhm_m2": {"lower grain": 1.57, "upper grain": 1.61}, "percent_of_channels_reflected": {"lower grain": 50.3, "upper grain": 51.5}, "percent_that_must_reflect_for_want_of_a_channel_at_the_same_wavevector_of_this_cell": {"lower grain": 2.0, "upper grain": 4.0}, "change_in_the_resistance_on_every_other_k_point_percent": 0.2}}, "its_range_across_methods_as_percent_of_their_mean": 0.7, "resistivity_that_one_such_boundary_across_a_line_every_10_nm_would_add_uOhm_cm": {"r²SCAN": 6.48, "PBEsol": 6.52, "LAK": 6.51}, "the_clean_boundary": {"r²SCAN_energy_J_m2": 2.03, "specific_resistance_fOhm_m2": {"r²SCAN": 0.662, "PBEsol": 0.668, "LAK": 0.664}}, "added_resistance": {"fOhm_m2": {"r²SCAN": -0.015, "PBEsol": -0.015, "LAK": -0.013}, "as_percent_of_the_clean": {"r²SCAN": -2.2, "PBEsol": -2.3, "LAK": -2.0}, "agreement": "Every method has the resistance fall.", "fOhm_m2_on_every_other_k_point": {"r²SCAN": -0.013, "PBEsol": -0.014, "LAK": -0.011}}, "the_boundary": {"about": "In r²SCAN, against the perfect crystal with as many atoms. An atom is disturbed if its dozen or so nearest neighbours lie, as a root mean square, over 0.26 Å from their places on either side. Those counts, the distances and the holes are of the host's atoms alone. A guest's neighbours reach to 1.25 times its shortest bond to another element, allowing for the atoms' sizes.", "guests": [{"height_over_the_boundary's_plane_A": 1.4, "neighbours_A": [["Ru", 1.89], ["Ru", 1.96], ["Ru", 2.06], ["Ru", 2.12], ["Ru", 2.23]], "Voronoi_volume_A3": 10.1, "Bader_charge_e": -0.79}], "the_guest_in_the_bulk": {"sort": "an added atom", "neighbours_A": [["Ru", 2.0], ["Ru", 2.0], ["Ru", 2.0], ["Ru", 2.0], ["Ru", 2.0], ["Ru", 2.0]], "Voronoi_volume_A3": 8.0, "Bader_charge_e": -0.9}, "farthest_that_a_host_atom_moved_A": 0.83, "with_the_guests": {"repeat's_area_A2": 118.5, "excess_volume_A3_per_A2": 0.31, "disturbed_atoms_per_nm2": 33.7, "thickness_of_their_layer_A": 5.4, "change_in_pairs_within_3.24_A_per_nm2": {"Ru–Ru": -11.0}, "shortest_distances_A": {"Ru–Ru": {"here": 2.42, "in_the_bulk": 2.64}}, "roomiest_hole's_distance_to_its_atoms_A": {"here": 2.11, "in_the_bulk": 1.89}}, "clean": {"repeat's_area_A2": 118.5, "excess_volume_A3_per_A2": 0.27, "disturbed_atoms_per_nm2": 32.1, "thickness_of_their_layer_A": 5.0, "change_in_pairs_within_3.24_A_per_nm2": {"Ru–Ru": -13.5}, "shortest_distances_A": {"Ru–Ru": {"here": 2.38, "in_the_bulk": 2.64}}, "roomiest_hole's_distance_to_its_atoms_A": {"here": 2.12, "in_the_bulk": 1.89}}}, "structure": {"repeat_in_the_plane_A": [[8.3278, 0.0, 0.0], [3.4715, 14.2352, 0.0]], "lower_crystal": {"fills_the_heights_below_A": 0.0, "vectors_A": [[-8.3278, 0.0, 0.0], [-3.4715, -14.2352, 0.0], [-2.1951, 1.5626, 0.2277]], "atoms_A": [["Ru", 7.104, 7.653, -0.095], ["Ru", 6.452, 6.411, 2.144]]}, "atoms_between_A": [["Ru", 4.687, 6.589, 0.103], ["Ru", 4.903, 9.228, 0.142], ["Ru", 2.503, 8.149, 0.326], ["Ru", 2.723, 10.797, 0.376], ["Ru", 8.651, 9.706, 0.544], ["Ru", 8.857, 12.346, 0.573], ["Ru", 6.445, 11.278, 0.785], ["Ru", 6.65, 13.901, 0.829], ["Ru", 0.97, 1.226, 1.044], ["Ru", 4.237, 12.846, 1.045], ["Ru", 6.914, 0.158, 1.216], ["Ru", 7.122, 2.783, 1.268], ["Ru", 4.722, 1.712, 1.466], ["Ru", 4.904, 4.343, 1.466], ["Ru", 2.495, 3.28, 1.686], ["Ru", 2.72, 5.924, 1.732], ["Ru", 8.645, 4.845, 1.919], ["Ru", 8.861, 7.495, 1.957], ["Ru", 6.44, 6.412, 2.104], ["Ru", 6.674, 9.035, 2.154], ["Ru", 4.267, 7.974, 2.376], ["Ru", 4.479, 10.623, 2.442], ["Ru", 10.398, 9.562, 2.629], ["Ru", 10.609, 12.198, 2.695], ["Ru", 8.219, 11.073, 2.784], ["Ru", 8.442, 13.729, 2.848], ["Ru", 6.012, 12.668, 3.079], ["Ru", 2.72, 1.057, 3.103], ["Ru", 0.328, -0.014, 3.365], ["Ru", 8.886, 2.612, 3.373], ["Ru", 6.64, 4.206, 3.466], ["Ru", 6.482, 1.523, 3.538], ["Ru", 4.25, 3.103, 3.694], ["Ru", 4.494, 5.71, 3.742], ["Ru", 2.092, 4.677, 3.972], ["Ru", 2.277, 7.336, 4.016], ["Ru", 8.162, 6.267, 4.177], ["Ru", 8.423, 8.883, 4.229], ["Ru", 6.026, 7.736, 4.367], ["Ru", 6.25, 10.392, 4.374], ["Ru", 3.834, 9.389, 4.671], ["Ru", 4.045, 12.028, 4.771], ["Ru", 9.992, 10.938, 4.942], ["Ru", 7.794, 12.4, 4.944], ["Ru", 4.46, 0.84, 5.075], ["Ru", 10.196, 13.578, 5.135], ["Ru", 2.274, 2.408, 5.368], ["Ru", 5.552, 14.068, 5.378], ["Ru", 8.358, 4.043, 5.47], ["Ru", 6.047, 2.934, 5.612], ["Ru", 4.015, 7.084, 5.921], ["Ru", 3.84, 4.397, 5.978], ["Ru", 6.213, 5.525, 6.015], ["Ru", 8.248, 1.383, 6.055], ["Ru", 9.803, 6.197, 6.187], ["Ru", 10.219, 8.759, 6.331], ["Ru", 5.691, 9.088, 6.518], ["Ru", 5.883, 11.765, 6.607], ["Ru", 7.8, 7.803, 6.608], ["Ru", 8.114, 10.453, 6.813], ["Ru", 3.462, 10.827, 7.01], ["Ru", 7.93, 13.473, 7.109], ["Ru", 3.986, 13.373, 7.329], ["Ru", 1.562, 3.985, 7.347], ["Ru", 5.032, 1.717, 7.457], ["Ru", 2.474, 0.977, 7.814], ["Ru", 7.214, 3.318, 7.837], ["Ru", 3.304, 5.805, 7.973], ["Ru", 10.005, 12.547, 8.08], ["Ru", 3.829, 8.448, 8.142], ["Ru", 7.902, 5.779, 8.157], ["C", 8.572, 10.92, 8.584], ["Ru", 3.514, 3.293, 8.608], ["Ru", 7.301, 0.863, 8.635], ["Ru", 9.713, 7.551, 8.636], ["Ru", 5.765, 10.196, 8.674], ["Ru", 5.527, 5.043, 8.857], ["Ru", 6.368, 12.749, 8.997], ["Ru", 10.38, 10.075, 9.087], ["Ru", 6.06, 7.624, 9.266], ["Ru", 0.993, 2.562, 9.319], ["Ru", 4.925, 0.143, 9.513], ["Ru", 3.967, 11.819, 9.595], ["Ru", 1.633, 5.146, 9.738], ["Ru", 7.964, 9.306, 9.818], ["Ru", 5.639, 2.623, 9.923], ["Ru", 1.195, 0.097, 10.023], ["Ru", 3.641, 6.85, 10.206], ["Ru", 8.566, 11.876, 10.297], ["Ru", 7.585, 4.283, 10.373], ["Ru", 4.248, 9.354, 10.585], ["Ru", 3.204, 1.764, 10.631], ["Ru", 8.21, 6.823, 10.705], ["Ru", 10.573, 13.521, 10.762], ["Ru", 3.86, 4.3, 10.994], ["Ru", 6.189, 11.052, 11.064], ["Ru", 10.178, 8.497, 11.232], ["Ru", 7.77, 1.799, 11.237], ["Ru", 5.823, 6.014, 11.425], ["Ru", 6.871, 13.558, 11.485], ["Ru", 10.808, 11.043, 11.637], ["Ru", 1.433, 3.495, 11.731], ["Ru", 6.438, 8.524, 11.851], ["Ru", 5.375, 0.998, 11.989], ["Ru", 4.447, 12.734, 12.157], ["Ru", 2.082, 6.033, 12.167], ["Ru", 8.391, 10.218, 12.356], ["Ru", 6.03, 3.54, 12.381], ["Ru", 1.625, 1.005, 12.591], ["Ru", 4.051, 7.736, 12.653], ["Ru", 9.064, 12.755, 12.837], ["Ru", 7.998, 5.221, 12.857], ["Ru", 4.68, 10.264, 13.056], ["Ru", 3.616, 2.707, 13.091], ["Ru", 8.642, 7.741, 13.251], ["Ru", 7.564, 0.202, 13.304], ["Ru", 4.274, 5.235, 13.501], ["Ru", 6.653, 11.94, 13.552], ["Ru", 8.221, 2.733, 13.731], ["Ru", 10.602, 9.434, 13.748], ["Ru", 6.239, 6.927, 13.97], ["Ru", 3.838, 0.234, 13.979], ["Ru", 2.924, 11.955, 14.17], ["Ru", 1.863, 4.427, 14.235], ["Ru", 6.883, 9.451, 14.39], ["Ru", 5.816, 1.928, 14.468], ["Ru", 2.506, 6.958, 14.643], ["Ru", 4.901, 13.648, 14.674], ["Ru", 6.466, 4.455, 14.879], ["Ru", 8.852, 11.139, 14.892], ["Ru", 2.088, 1.945, 15.101], ["Ru", 4.477, 8.642, 15.128], ["Ru", 9.507, 13.674, 15.315], ["Ru", 8.428, 6.138, 15.36], ["Ru", 5.128, 11.168, 15.55], ["Ru", 4.061, 3.637, 15.603]], "upper_crystal": {"fills_the_heights_above_A": 15.682, "vectors_A": [[-8.3278, 0.0, 0.0], [-3.4715, -14.2352, 0.0], [-4.3766, -2.5046, 0.2277]], "atoms_A": [["Ru", 10.611, 9.436, 13.766], ["Ru", 9.081, 8.665, 15.777]]}}, "notes_on_the_results": {"doubts": ["The host has changed its form, which the added resistance includes. With the guests taken out again, r²SCAN relaxes it to 0.21 eV a repeat above the clean form, where it has 0.625 fΩ m² against the clean form's 0.662."]}, "run_times": ["relaxations of the guest in the boundary's holes, on the learned potential PET-MAD (272 atoms): 782 s on 32 vCPUs (Intel Xeon).", "r²SCAN relaxation of the boundary with its guest, in our DFT code (272 atoms): 20 s on one H200.", "r²SCAN single points of the grains' perfect crystals, in our DFT code, 2 runs (2 atoms): 7 to 12 s each on one H200.", "r²SCAN relaxation of the clean boundary, in our DFT code (270 atoms): 11 s on one H200.", "relaxations of the guest in the perfect crystal's holes, on the learned potential PET-MAD (145 atoms): 63 s on 16 vCPUs (Intel Xeon).", "r²SCAN relaxation of the guest in the perfect crystal, in our DFT code, 3 runs (144 to 145 atoms): 190 to 307 s each on 16 vCPUs (AMD EPYC).", "r²SCAN single point of the perfect supercell, in our DFT code (144 atoms): 56 s on 16 vCPUs (AMD EPYC).", "r²SCAN single point of the guest in the perfect crystal, in our DFT code (145 atoms): 96 s on one H200.", "r²SCAN single point of the perfect supercell, in our DFT code (144 atoms): 72 s on one H200.", "PBEsol relaxation of the bulk, in our DFT code (2 atoms): 8 s on 16 vCPUs (AMD EPYC).", "PBEsol single point of the guest in the perfect crystal, in our DFT code (145 atoms): 54 s on one H200.", "PBEsol single point of the perfect supercell, in our DFT code (144 atoms): 40 s on one H200.", "RPBE relaxation of the bulk, in our DFT code (2 atoms): 9 s on 16 vCPUs (AMD EPYC).", "RPBE single point of the guest in the perfect crystal, in our DFT code (145 atoms): 67 s on one H200.", "RPBE single point of the perfect supercell, in our DFT code (144 atoms): 44 s on one H200.", "r²SCAN single point of the bicrystal with its guests, in our DFT code (272 atoms): 186 s on one H200.", "PBEsol single point of the bicrystal with its guests, in our DFT code (272 atoms): 96 s on one H200.", "PBEsol single points of the grains' perfect crystals, in our DFT code (2 atoms): 11 s on one H200.", "RPBE single point of the bicrystal with its guests, in our DFT code (272 atoms): 99 s on one H200.", "RPBE single points of the grains' perfect crystals, in our DFT code (2 atoms): 26 s on one H200.", "r²SCAN single point of the bicrystal, in our DFT code (270 atoms): 165 s on one H200.", "PBEsol single point of the bicrystal, in our DFT code (270 atoms): 92 s on one H200.", "RPBE single point of the bicrystal, in our DFT code (270 atoms): 92 s on one H200.", "r²SCAN transmission in our DFT code, 3 runs (399 to 400 atoms): 454 to 466 s each on one H200.", "PBEsol transmission in our DFT code, 2 runs (399 to 400 atoms): 405 to 409 s each on one H200.", "LAK transmission in our DFT code, 2 runs (399 to 400 atoms): 525 to 567 s each on one H200.", "r²SCAN relaxation of the boundary with its guests taken out again, in our DFT code (270 atoms): 24 s on one H200."]}